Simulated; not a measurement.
{"formula": "La2CoSi2", "space_group": "C2/m", "property": "magnetic ground state among collinear orders", "method": {"name": "r²SCAN", "program": "dft", "known_error": "On metals of V to Ni other than oxides and halides in our tests, it told rightly whether a magnet has a net moment or is an antiferromagnet in 82 of 96, made strong magnets' net moments 14% too large on average, and gave moments to 13 of 22 that have no magnetic order. Its competing phases and elements may have used any of our builds. Put on one zero, their energies agreed within 0.13 meV per atom in nine of ten, but about one magnetic run in fifty ended in another state."}, "notes": ["The moments are spins alone, and a site's is that within a sphere whose radius is about 0.4 of its atom's shortest bond.", "A label such as La2 counts that element's sites, in the structure's order.", "r²SCAN puts the magnetic metals Cr, Fe and Co too low in energy beside many of their compounds, so one that has been made can seem unstable, most of all where that element is among its competing phases.", "Plain r²SCAN's moments in the antiferromagnetic metals that we tested were about right where the measured ones are large, but 1 to 2 μB too high where those are about 2 μB or less. Plain r²SCAN also gives moments, small or large, to many metals that have no magnetic order."], "caution": "Some of these results are doubtful; see the notes after them.", "values": {"magnetic_order": "antiferromagnetic", "kind_of_order_is_decided_in_this_method": true, "net_moment_μB_per_formula_unit": 0.0, "site_moments_μB": {"La2": [0.05, -0.05], "Co": [1.23, -1.23]}, "list_of_orders": [{"order": "the ground state's order (spins opposed in half of the Co–Co pairs at 3.22 Å, all at 5.76 Å, none at 6.74 Å and 1/3 at 6.79 Å)", "energy_meV_per_magnetic_atom": -12.3}, {"order": "spins opposed in none of the Co–Co pairs at 3.22 Å, all at 5.76 Å, all at 6.74 Å and 1/3 at 6.79 Å", "energy_meV_per_magnetic_atom": -10.1}, {"order": "spins opposed in half of the Co–Co pairs at 3.22 Å, none at 5.76 Å, none at 6.74 Å and 2/3 at 6.79 Å", "energy_meV_per_magnetic_atom": -8.6}, {"order": "spins opposed in none of the Co–Co pairs at 3.22 Å, none at 5.76 Å, all at 6.74 Å and none at 6.79 Å", "energy_meV_per_magnetic_atom": -5.5}, {"order": "parallel spins", "energy_meV_per_magnetic_atom": 0}, {"order": "spins opposed in all of the Co–Co pairs at 3.22 Å, all at 5.76 Å, all at 6.74 Å and all at 6.79 Å", "energy_meV_per_magnetic_atom": 34}]}, "structure": {"cell": {"a": 11.695, "b": 4.224, "c": 10.36, "beta": 119.89}, "sites": [["La", "4i", 0.0043, 0, 0.339], ["La", "4i", 0.1884, 0, 0.0959], ["Co", "4i", 0.2846, 0, 0.6262], ["Si", "4i", 0.316, 0, 0.4239], ["Si", "4i", 0.5119, 0, 0.1296]], "relaxed_in": "r²SCAN", "starting_structure": "a guess, made by putting other elements into a known structure and scaling its cell"}, "ground_state": {"method": "r²SCAN", "program": "dft", "energy_above_hull_meV_per_atom": 81}, "notes_on_the_results": {"notes": ["By their coarse meshes of k-points, the list's energies can be several meV off.", "Spins are opposed in half of the Co–Co pairs at 3.14 Å and in all at 4.22 Å. The spins form alternating (112) layers, 2.7 Å apart.", "This is the lowest state found from 18 collinear starts. The list's distances and energies, per Co, are from rougher runs with fewer k-points, on the structure relaxed from parallel spins. With the two compared states relaxed and with the full k-points, this state lies 26 meV per Co below parallel spins. The list leaves out further states, from −4.4 up.", "By our own fit to the orders' energies, the couplings compete. So a non-collinear order, which this search leaves out, may be lower.", "In its magnetic order, a distortion strains the crystal by up to 0.2% and shifts atoms by up to 0.03 Å, which is averaged out in the structure that is given."]}}